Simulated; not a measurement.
{"formula": "Rb2SrGeCl6", "space_group": "P2_1/c", "property": "orbital make-up of the electronic states", "method": {"name": "r²SCAN+rVV10, with Löwdin's projections of the states", "program": "our DFT code", "known_error": "In our tests on 61 crystals, our DFT code and VASP agreed within 0.05 eV on a centre and 1 point on a share nine times in ten, but another choice of orbitals often changes a share by 10 to 60% of itself, and typically moves a centre by 0.1 eV, or by 0.3 for an early metal's d and 0.7 for a metal's p."}, "notes": ["Our DFT code projects the states on free atoms' orbitals, made orthogonal by Löwdin's method, and our own script averages over energy, so counts and shares are approximate.", "A shell's centre is the mean energy of the middle 80% of its filled states, over all its element's atoms, and its marks are the means around their 10% and 90% points. Its count includes its share of the bonds, so a formally empty shell has one too.", "Energies are from the valence-band top, and states are counted down to −17 eV. A shell may have gaps between its marks, so its centre is a mean and needn't be a level. Weight in a distant band can pull a mark far out, and the centre too.", "The shares of the highest filled and the lowest empty state are means over any states that are degenerate with them. Those within 0.3 eV can differ, since a flatter band nearby can outweigh that state.", "The rest of the states lies in shells that aren't named, such as most elements' outer s, or in no orbital, as between the atoms. Most metals' empty p shells aren't projected on, so their neighbours' counts and shares take in part of that weight.", "The empty d shell of Sr is projected on for the shares, and not for the counts.", "The d shell of Sr is wide enough to take in part of the neighbours' states, so its weight in the filled states can be too high.", "These states are calculated without spin–orbit coupling, which would split Rb 4p.", "The remaining notes are on the crystal's structure and ground state.", "The gap of a halide in r²SCAN+rVV10 is typically 25 to 35% too narrow, by our tests."], "structure": {"cell": {"a": 7.348, "b": 7.714, "c": 12.904, "beta": 124.21}, "sites": [["Rb", "4e", 0.2731, 0.0687, 0.7512], ["Sr", "2a", 0, 0, 0], ["Ge", "2d", 0.5, 0, 0.5], ["Cl", "4e", 0.173, 0.0176, 0.2598], ["Cl", "4e", 0.247, 0.6902, 0.0434], ["Cl", "4e", 0.3601, 0.208, 0.0451]], "relaxed_in": "r²SCAN+rVV10", "starting_structure": "a calculated one from the Alexandria database"}, "values": {"filled_shells": {"Rb 4p": {"electrons_per_atom": 6.0, "centre_eV": -9.46, "lower_mark_eV": -9.5, "upper_mark_eV": -9.4}, "Ge 4s": {"electrons_per_atom": 2.0, "centre_eV": -5.37, "lower_mark_eV": -8.7, "upper_mark_eV": -0.2}, "Ge 4p": {"electrons_per_atom": 1.5, "centre_eV": null, "lower_mark_eV": null, "upper_mark_eV": -3.2}, "Cl 3p": {"electrons_per_atom": 5.7, "centre_eV": -2.09, "lower_mark_eV": -3.4, "upper_mark_eV": -1.4}}, "shares_within_0.3_eV_of_the_valence_band_top_percent": {"Cl 3p": 66, "Ge 4s": 28, "Sr 4d": 3, "the rest": 4}, "shares_within_0.3_eV_of_the_conduction_band_bottom_percent": {"Ge 4p": 60, "Cl 3p": 11, "Sr 4d": 11, "the rest": 19}, "shares_of_the_highest_filled_state_percent": {"Cl 3p": 69, "Ge 4s": 29, "the rest": 3}, "shares_of_the_lowest_empty_state_percent": {"Ge 4p": 60, "Sr 4d": 9, "Cl 3p": 8, "the rest": 23}}, "ground_state": {"method": "r²SCAN+rVV10", "program": "our DFT code", "energy_above_hull_meV_per_atom": 56, "magnetic_order": "none"}, "notes_on_the_results": {"notes": ["Part of Ge 4p lies far down, among the s bands, which pull its lower mark down to −14.3 eV, and can pull its centre too, which comes out at −4.99 eV, so neither is given as a value.", "The highest energy at which Rb 4p holds most of the states is −9.36 eV, and the next band begins 2.15 eV above that."]}, "run_times": {"this_property": ["Our DFT code, r²SCAN+rVV10 single point with density of states, 2 runs (20 atoms, 48 k-points, 336-point k-mesh for the density of states): 69 to 77 s each on 16 vCPUs (Intel Xeon).", "Of these, the runs added for the analysis of the shells (methods run: r²SCAN+rVV10) used 21 vCPU-minutes.", "Of these, the runs added for the analysis of the band edges (methods run: r²SCAN+rVV10) used 18 vCPU-minutes.", "A calculation may also rest on runs that weren't added for it."]}}